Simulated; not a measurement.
{"material": "amorphous Ca₀.₇Ti₀.₃O₁.₃ on GaN", "family": "amorphous insulators on GaN and silicon carbide", "design": {"channel": "GaN", "host": "Ca", "guest": "Ti", "share": 0.3, "nitrogen": 0}, "what": "one cell of amorphous Ca₀.₇Ti₀.₃O₁.₃", "formula": "Ca33Ti14O61", "method": "Quenched from the melt with the learned potential PET-MAD, which also gave the vibrations, and relaxed with its cell in r²SCAN (our DFT code). The gap with vibrations is from one snapshot, so its difference from the gap at rest is noisy. A gap is at Γ. It passes over one filled level for every 20 anions, and up to as many empty ones that are spread over fewer than ten atoms. The optical permittivity is from r²SCAN in VASP.", "check_against_measurements": {"summary": "Barriers for holes were compared with 18 photoemission values from three groups, mostly of simple oxides on GaN. A change of insulator within one group's values was 0.63 eV off, against 1.03 eV for predicting no change, but among the metal oxides alone it was hardly better than predicting no change. Barriers for electrons failed the same check (1.6 eV off, no better than no change), and oxynitrides, the interface's own dipole and the other properties are unchecked.", "properties": {"barrier for holes": {"bar": "missed, with an error in a change of 0.63 eV, where 0.5 was allowed and predicting no change gives 1.03", "least_change_taken_as_resolved": "0.65 eV"}}, "failed": {"barrier for electrons": "an error in a change of 1.63 eV, against a bar of 0.50 and 1.60 for predicting no change"}}, "known_limit": "Against 12 measured cases on GaN and SiC, ten of this method's conduction edges were within about 0.8 eV, as often high as low. MgO's was about 3 eV too low, and that of an oxide of Al and Ti 1.5 eV too high. So a change in the barrier for electrons between insulators was no better than predicting none.", "caveats": ["By our own rule, a cell is partly crystallised if its cations' strongest Bragg peak is over half a perfect crystal's. Glassy ones have 0.15 to 0.4 of it, and some lie between.", "The hybrid's gaps of these glasses can miss those of real films by about 2 eV either way. Silica's is 9.9 eV against a measured 8.9 (Afanas'ev and Stesmans, 2000), and MgO's barriers on GaN are 2.3 eV for holes and 0.1 for electrons, against a measured 1.2 and 2.8 (Supardan and colleagues, 2019)."], "quench_ps": 13.8, "partly_crystallised": false, "density_g_cm3": 2.917, "optical_permittivity_zz": 3.31, "gap_ev": {"r2scan": 3.733, "hse06": 4.703, "dielectric_dependent_pbe0": 5.839, "dielectric_dependent_pbe0_with_vibrations": 5.43}, "cations": {"Ca": {"anions_around": 5.424, "median_bond_angstrom": 2.341}, "Ti": {"anions_around": 4.714, "median_bond_angstrom": 1.85}}, "largest_force_left_ev_angstrom": 0.038, "structure_from_learned_potential": {"lattice_angstrom": [[11.947, 0.0, 0.0], [0.0, 11.947, 0.0], [0.0, 0.0, 11.947]], "sites_fractional": [["Ca", 0.7053, 0.4088, 0.4254], ["Ca", 0.1454, 0.218, 0.7843], ["Ca", 0.4606, 0.9424, 0.4871], ["O", 0.0364, 0.7656, 0.8605], ["Ca", 0.407, 0.7154, 0.6627], ["O", 0.3632, 0.0768, 0.1547], ["Ca", 0.8711, 0.5429, 0.1552], ["Ti", 0.8468, 0.7018, 0.4245], ["O", 0.7371, 0.3122, 0.2691], ["O", 0.7597, 0.6107, 0.3364], ["O", 0.4837, 0.8846, 0.1082], ["Ca", 0.701, 0.1511, 0.5437], ["O", 0.2955, 0.1694, 0.9105], ["O", 0.458, 0.3566, 0.2706], ["O", 0.5997, 0.0167, 0.6322], ["O", 0.9907, 0.4944, 0.019], ["Ti", 0.94, 0.9771, 0.7233], ["Ti", 0.8196, 0.7807, 0.9571], ["Ca", 0.8177, 0.4532, 0.8907], ["Ca", 0.4635, 0.2158, 0.8278], ["Ca", 0.208, 0.9566, 0.7024], ["Ca", 0.1569, 0.5675, 0.0644], ["O", 0.8187, 0.7068, 0.0926], ["O", 0.5165, 0.0312, 0.8739], ["Ti", 0.7601, 0.2793, 0.1245], ["O", 0.0928, 0.9363, 0.1728], ["O", 0.8376, 0.8747, 0.7694], ["Ca", 0.0788, 0.4896, 0.8238], ["Ca", 0.9529, 0.9942, 0.4669], ["O", 0.1969, 0.7633, 0.0467], ["O", 0.081, 0.3065, 0.6102], ["O", 0.0246, 0.8981, 0.6195], ["O", 0.7205, 0.8995, 0.2006], ["O", 0.5012, 0.5633, 0.7554], ["O", 0.5678, 0.8064, 0.7328], ["Ti", 0.6971, 0.9484, 0.3395], ["O", 0.8689, 0.0791, 0.6331], ["Ca", 0.0656, 0.9448, 0.9727], ["O", 0.4442, 0.333, 0.9653], ["Ca", 0.629, 0.7379, 0.1412], ["Ca", 0.7145, 0.8606, 0.6208], ["O", 0.9637, 0.3304, 0.8388], ["O", 0.0624, 0.1371, 0.412], ["O", 0.0372, 0.7063, 0.218], ["O", 0.7117, 0.3959, 0.7336], ["Ca", 0.9023, 0.6945, 0.7235], ["Ca", 0.217, 0.1275, 0.273], ["O", 0.8906, 0.9062, 0.0072], ["O", 0.3385, 0.0108, 0.3657], ["O", 0.234, 0.9027, 0.8845], ["O", 0.7396, 0.4186, 0.059], ["Ca", 0.3847, 0.7084, 0.1106], ["Ti", 0.1569, 0.2103, 0.5164], ["O", 0.3131, 0.457, 0.08], ["O", 0.3487, 0.5298, 0.4188], ["O", 0.5548, 0.0097, 0.3126], ["O", 0.2568, 0.272, 0.4203], ["O", 0.2168, 0.1274, 0.6264], ["O", 0.0245, 0.5673, 0.6646], ["O", 0.6547, 0.1741, 0.0988], ["Ti", 0.4128, 0.9648, 0.2378], ["Ca", 0.0076, 0.4546, 0.5112], ["Ti", 0.3497, 0.6664, 0.367], ["O", 0.5149, 0.6111, 0.0159], ["Ca", 0.6392, 0.9916, 0.0409], ["Ca", 0.9063, 0.8535, 0.1874], ["Ca", 0.8904, 0.282, 0.6766], ["O", 0.7859, 0.0673, 0.3899], ["O", 0.8605, 0.3309, 0.4937], ["O", 0.2283, 0.6072, 0.889], ["O", 0.9849, 0.6392, 0.4398], ["O", 0.4231, 0.7477, 0.4815], ["O", 0.676, 0.8198, 0.9653], ["Ca", 0.4341, 0.3582, 0.4725], ["Ca", 0.515, 0.4377, 0.1132], ["Ca", 0.0297, 0.3122, 0.0233], ["Ti", 0.5183, 0.9509, 0.742], ["O", 0.7994, 0.6453, 0.8647], ["O", 0.4816, 0.6669, 0.2719], ["O", 0.1948, 0.3645, 0.9068], ["Ti", 0.1072, 0.6209, 0.3279], ["O", 0.3904, 0.9313, 0.6691], ["O", 0.5921, 0.2591, 0.4572], ["O", 0.1981, 0.2634, 0.1289], ["O", 0.1957, 0.7081, 0.4225], ["O", 0.7893, 0.6979, 0.5632], ["Ca", 0.3868, 0.5058, 0.9001], ["Ca", 0.6094, 0.6731, 0.8652], ["Ca", 0.1046, 0.7176, 0.5804], ["Ca", 0.5631, 0.206, 0.2799], ["O", 0.2404, 0.6262, 0.2334], ["O", 0.9051, 0.2336, 0.1384], ["O", 0.5795, 0.4989, 0.5357], ["O", 0.0417, 0.0483, 0.812], ["O", 0.6439, 0.8497, 0.4435], ["O", 0.8683, 0.8478, 0.3786], ["Ca", 0.8993, 0.227, 0.336], ["Ca", 0.2769, 0.4101, 0.2665], ["O", 0.3083, 0.8365, 0.2394], ["O", 0.2291, 0.7574, 0.7115], ["Ca", 0.3601, 0.0024, 0.9811], ["Ti", 0.1851, 0.7537, 0.8608], ["Ca", 0.5895, 0.6625, 0.4325], ["Ti", 0.2901, 0.3023, 0.0092], ["Ti", 0.1683, 0.8071, 0.1873], ["Ti", 0.5748, 0.4469, 0.6797], ["O", 0.4731, 0.3366, 0.6807], ["O", 0.0843, 0.4725, 0.3243]]}, "structure_after_r2scan": {"lattice_angstrom": [[12.093, -0.449, -0.301], [-0.449, 11.784, 0.086], [-0.301, 0.086, 11.886]], "sites_fractional": [["Ca", 0.7018, 0.4056, 0.4326], ["Ca", 0.2673, 0.2552, 0.7441], ["Ca", 0.4749, 0.9511, 0.4832], ["O", 0.0419, 0.7941, 0.8337], ["Ca", 0.4001, 0.7291, 0.6564], ["O", 0.3671, 0.0802, 0.1488], ["Ca", 0.8801, 0.5508, 0.1332], ["Ti", 0.8397, 0.6953, 0.4267], ["O", 0.7265, 0.3108, 0.2694], ["O", 0.7373, 0.6056, 0.3453], ["O", 0.4815, 0.8935, 0.103], ["Ca", 0.7196, 0.1608, 0.5423], ["O", 0.3325, 0.1832, 0.911], ["O", 0.4444, 0.3542, 0.2749], ["O", 0.6135, 0.0225, 0.629], ["O", 0.9939, 0.4845, 0.0088], ["Ti", 0.9568, 0.9425, 0.7325], ["Ti", 0.8167, 0.7876, 0.9512], ["Ca", 0.8067, 0.4415, 0.8802], ["Ca", 0.5366, 0.2477, 0.899], ["Ca", 0.2185, 0.9595, 0.6944], ["Ca", 0.1521, 0.5705, 0.0647], ["O", 0.8131, 0.7127, 0.0936], ["O", 0.5369, 0.0427, 0.8718], ["Ti", 0.7495, 0.2867, 0.1236], ["O", 0.1051, 0.9392, 0.1841], ["O", 0.8366, 0.8517, 0.7808], ["Ca", 0.0755, 0.4709, 0.824], ["Ca", 0.9515, 0.9865, 0.4721], ["O", 0.1817, 0.7734, 0.0472], ["O", 0.1067, 0.311, 0.6083], ["O", 0.0325, 0.8861, 0.6164], ["O", 0.7266, 0.9082, 0.1958], ["O", 0.4717, 0.5732, 0.7493], ["O", 0.5686, 0.815, 0.7324], ["Ti", 0.6991, 0.9504, 0.3362], ["O", 0.8742, 0.0361, 0.6374], ["Ca", 0.0865, 0.9504, 0.9756], ["O", 0.4447, 0.3628, 0.9918], ["Ca", 0.6314, 0.74, 0.1368], ["Ca", 0.7209, 0.8693, 0.6245], ["O", 0.9403, 0.3211, 0.838], ["O", 0.0504, 0.1396, 0.4093], ["O", 0.0311, 0.7015, 0.2205], ["O", 0.635, 0.3959, 0.7922], ["Ca", 0.8928, 0.6793, 0.7294], ["Ca", 0.2203, 0.1163, 0.2616], ["O", 0.911, 0.9052, 0.0041], ["O", 0.3528, 0.0181, 0.3596], ["O", 0.2486, 0.9084, 0.8824], ["O", 0.7476, 0.424, 0.0547], ["Ca", 0.3786, 0.7241, 0.1029], ["Ti", 0.1576, 0.2132, 0.503], ["O", 0.2983, 0.4648, 0.086], ["O", 0.3545, 0.5253, 0.4157], ["O", 0.5623, 0.012, 0.3033], ["O", 0.2556, 0.2657, 0.4034], ["O", 0.2217, 0.1236, 0.6051], ["O", 0.012, 0.5609, 0.6749], ["O", 0.6372, 0.1874, 0.0674], ["Ti", 0.4153, 0.9671, 0.2334], ["Ca", 0.9955, 0.4431, 0.5275], ["Ti", 0.3459, 0.6629, 0.3631], ["O", 0.5037, 0.6317, 0.0134], ["Ca", 0.6434, 0.9946, 0.0395], ["Ca", 0.9093, 0.8571, 0.1879], ["Ca", 0.9663, 0.2081, 0.7039], ["O", 0.7926, 0.0676, 0.3936], ["O", 0.8515, 0.3119, 0.507], ["O", 0.2162, 0.6151, 0.8943], ["O", 0.9728, 0.6266, 0.4385], ["O", 0.4251, 0.7524, 0.4737], ["O", 0.6784, 0.8272, 0.961], ["Ca", 0.4326, 0.3459, 0.4665], ["Ca", 0.4888, 0.476, 0.1421], ["Ca", 0.0183, 0.2944, 0.0167], ["Ti", 0.5295, 0.9622, 0.7389], ["O", 0.7924, 0.6386, 0.8736], ["O", 0.4717, 0.6593, 0.2633], ["O", 0.2134, 0.363, 0.8878], ["Ti", 0.0962, 0.6092, 0.3362], ["O", 0.3983, 0.9395, 0.6627], ["O", 0.5876, 0.249, 0.4568], ["O", 0.1913, 0.2483, 0.1122], ["O", 0.1944, 0.6827, 0.4378], ["O", 0.7889, 0.7008, 0.5657], ["Ca", 0.371, 0.5187, 0.9051], ["Ca", 0.6041, 0.671, 0.8617], ["Ca", 0.0953, 0.7104, 0.584], ["Ca", 0.5468, 0.2091, 0.2746], ["O", 0.2244, 0.625, 0.2387], ["O", 0.8887, 0.238, 0.1381], ["O", 0.5782, 0.4878, 0.5477], ["O", 0.046, 0.0503, 0.8067], ["O", 0.6454, 0.8511, 0.4422], ["O", 0.8675, 0.8407, 0.3742], ["Ca", 0.896, 0.2323, 0.3362], ["Ca", 0.2629, 0.4082, 0.2677], ["O", 0.311, 0.8313, 0.2433], ["O", 0.2304, 0.761, 0.7091], ["Ca", 0.3814, 0.0141, 0.9732], ["Ti", 0.1849, 0.762, 0.8541], ["Ca", 0.5802, 0.6566, 0.437], ["Ti", 0.2946, 0.3024, 0.007], ["Ti", 0.1649, 0.8034, 0.1916], ["Ti", 0.5337, 0.4493, 0.6897], ["O", 0.4226, 0.3396, 0.6764], ["O", 0.0708, 0.4573, 0.3357]]}, "run_times": ["r²SCAN and HSE06 on the channel's crystal in our DFT code (4 atoms): 11 s on 16 vCPUs (Intel Xeon).", "melt, quench and vibrations of the glass with PET-MAD, 6 runs (108 atoms): 2,183 to 3,921 s each on 4 vCPUs (AMD EPYC).", "r²SCAN relaxation of the glass in our DFT code, 6 runs (108 atoms): 169 to 1,045 s each on 16 vCPUs (Intel Xeon).", "levels of the glass in our DFT code, once with HSE06 and twice with dielectric-dependent PBE0, 6 runs (108 atoms): 362 to 1,057 s each on 16 vCPUs (AMD EPYC, Intel Xeon).", "melt and quench of the insulator on the channel with PET-MAD, 10 runs (292 atoms): 679 to 2,057 s each on 16 vCPUs (AMD EPYC, Intel Xeon).", "r²SCAN relaxation of the stack in our DFT code, 10 runs (382 atoms): 493 to 1,158 s each on 16 vCPUs (AMD EPYC, Intel Xeon)."]}